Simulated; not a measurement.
{"series": "the reactions of one bond (at Ge89–Ge96, one of the stack's own Ge–Ge bonds) in a stack of GeO₂ on Ge(001), by the reagent", "what_changes": "the reagent", "about": "These values are gathered from the members' own records, and the series may have further members that aren't given here. A pair of members is compared in the methods that have both. The methods disagree on it if two put it in opposite orders, each by more than any stated margin, and it's otherwise too close to tell if one is within that margin. Signs are counted likewise. A percentage is null where the mean size is within the margin. Agreement between methods doesn't show that they're right.", "quantities": [{"quantity": "the barrier from the start, in eV", "methods_and_checks": ["Plane-wave PAW DFT, with waves that fade out about a cutoff of 510 eV and end at 561, the one k-point (¼, ¼, ¼) and 0.01 eV of Gaussian smearing. A learned potential proposed each route, and r²SCAN and HSE06 each relaxed its ends and its elastic band, unless a member's note says otherwise. The other hybrids are single points on HSE06's path, and the other functionals on r²SCAN's. Each member has its own lowest route, so the partner atoms can differ, as well as what the series changes. A route has a start and an end. Each is this route's own local minimum, with the reactants or the products side by side, and their lowest form can lie well under it. Against 10 measured activation energies of H₂'s reaction with dangling bonds and of the H's loss, with zero-point terms, HSE06 was 0.35 eV off on average (16% of their size). That missed our marks, but beat predicting no change between like cases. The others' mean misses were: HISS 0.36 eV (17%), r²SCAN 0.39 eV (18%). At the Si and Ge of a channel, its barriers counted from H₂ in the gas were on average 0.33 eV too low (21%), and its energies to free an H atom 0.48 eV too high (18%). Some of the measured barriers count from H₂ dissolved in the oxide, which could move that first error by 0.1 eV (6%) either way. Those are all in Si, SiGe, SiC or SiO₂, and no other material's, passivant's or step's energy was checked."], "members": [{"member": "H that leaves", "note": "The step is Ge–H–Ge → Ge–Ge + H on a nearby anion, in a cell of charge +1. In HSE06 the path passes a well of at least 0.77 eV, so it is more than one step, and only one of its tops was climbed. In r²SCAN the path passes a well of at least 0.81 eV, so it is more than one step, and only one of its tops was climbed. In r²SCAN another route's end, with the products placed otherwise, lies 0.43 eV under this one's, so the barrier from there is that much higher. An H lies between its bonds at only one of HSE06's and r²SCAN's tops. So r²SCAN's zero-point terms may not suit the hybrids' barriers, and neither the hybrids' rates nor an isotope ratio is given.", "HSE06": 1.07, "HISS": 1.29, "r²SCAN": 1.06}, {"member": "HCl", "note": "The step is Ge–Ge + HCl → Ge–Cl + H–Ge. In HSE06 and r²SCAN an atom over 5 Å away moves by over 0.4 Å between the ends, so the energies may include a change in the stack itself. In r²SCAN the program warned that an end may lie above its minimum, which would make the barrier from it too low. In r²SCAN the path dips at least 0.09 eV under its end on that side of the top, so the barrier from that dip is higher.", "HSE06": 1.96, "HISS": 2.21, "r²SCAN": 1.84, "r²SCAN+rVV10": 1.82, "RPBE": 1.71}, {"member": "HF", "note": "The step is Ge–Ge + HF → Ge–F + H–Ge. In r²SCAN the path passes a well of at least 0.21 eV, so it is more than one step, and only one of its tops was climbed.", "HSE06": 2.67, "HISS": 2.78, "r²SCAN": 2.47, "r²SCAN+rVV10": 2.47, "RPBE": 2.53}, {"member": "H₂", "note": "The step is Ge–Ge + H₂ → Ge–H + H–Ge. In r²SCAN another route's start, with the reactants placed otherwise, lies 0.61 eV under this one's, so the barrier from there is that much higher.", "HSE06": 2.23, "HISS": 2.44, "r²SCAN": 2.12, "r²SCAN+rVV10": 2.11, "RPBE": 2.06}, {"member": "H₂O", "note": "The step is Ge–Ge + H₂O → Ge–OH + H–Ge. In r²SCAN the program warned that an end may lie above its minimum, which would make the barrier from it too low.", "HSE06": 2.74, "HISS": 3.0, "r²SCAN": 2.53, "r²SCAN+rVV10": 2.49, "RPBE": 2.38}], "agreement": {"margin": 0.05, "all methods": {"on_each_member's_sign": {"agree": 5, "disagree": 0}, "on_each_pair's_order": {"agree": 9, "disagree": 1}}, "HISS against HSE06": {"on_each_member's_sign": {"agree": 5, "disagree": 0}, "on_each_pair's_order": {"agree": 10, "disagree": 0}, "mean_difference": 0.21, "mean_absolute_difference_as_percent_of_the_mean_size": 9.8, "mean_absolute_difference_in_changes_between_members_as_percent_of_their_mean_size": 8.4}, "r²SCAN against HSE06": {"on_each_member's_sign": {"agree": 5, "disagree": 0}, "on_each_pair's_order": {"agree": 10, "disagree": 0}, "mean_difference": -0.13, "mean_absolute_difference_as_percent_of_the_mean_size": 6.1, "mean_absolute_difference_in_changes_between_members_as_percent_of_their_mean_size": 12.1}, "r²SCAN+rVV10 against HSE06": {"on_each_member's_sign": {"agree": 4, "disagree": 0}, "on_each_pair's_order": {"agree": 5, "disagree": 0, "too_close_to_tell": 1}, "mean_difference": -0.177, "mean_absolute_difference_as_percent_of_the_mean_size": 7.4, "mean_absolute_difference_in_changes_between_members_as_percent_of_their_mean_size": 16.2}, "RPBE against HSE06": {"on_each_member's_sign": {"agree": 4, "disagree": 0}, "on_each_pair's_order": {"agree": 5, "disagree": 1}, "mean_difference": -0.23, "mean_absolute_difference_as_percent_of_the_mean_size": 9.6, "mean_absolute_difference_in_changes_between_members_as_percent_of_their_mean_size": 26.6}}}, {"quantity": "the reverse barrier, in eV", "methods_and_checks": ["Plane-wave PAW DFT, with waves that fade out about a cutoff of 510 eV and end at 561, the one k-point (¼, ¼, ¼) and 0.01 eV of Gaussian smearing. A learned potential proposed each route, and r²SCAN and HSE06 each relaxed its ends and its elastic band, unless a member's note says otherwise. The other hybrids are single points on HSE06's path, and the other functionals on r²SCAN's. Each member has its own lowest route, so the partner atoms can differ, as well as what the series changes. A route has a start and an end. Each is this route's own local minimum, with the reactants or the products side by side, and their lowest form can lie well under it. Against 10 measured activation energies of H₂'s reaction with dangling bonds and of the H's loss, with zero-point terms, HSE06 was 0.35 eV off on average (16% of their size). That missed our marks, but beat predicting no change between like cases. The others' mean misses were: HISS 0.36 eV (17%), r²SCAN 0.39 eV (18%). At the Si and Ge of a channel, its barriers counted from H₂ in the gas were on average 0.33 eV too low (21%), and its energies to free an H atom 0.48 eV too high (18%). Some of the measured barriers count from H₂ dissolved in the oxide, which could move that first error by 0.1 eV (6%) either way. Those are all in Si, SiGe, SiC or SiO₂, and no other material's, passivant's or step's energy was checked."], "members": [{"member": "H that leaves", "note": "The step is Ge–H–Ge → Ge–Ge + H on a nearby anion, in a cell of charge +1. In HSE06 the path passes a well of at least 0.77 eV, so it is more than one step, and only one of its tops was climbed. In r²SCAN the path passes a well of at least 0.81 eV, so it is more than one step, and only one of its tops was climbed. In r²SCAN another route's end, with the products placed otherwise, lies 0.43 eV under this one's, so the barrier from there is that much higher. An H lies between its bonds at only one of HSE06's and r²SCAN's tops. So r²SCAN's zero-point terms may not suit the hybrids' barriers, and neither the hybrids' rates nor an isotope ratio is given.", "HSE06": 1.47, "HISS": 1.62, "r²SCAN": 1.36}, {"member": "HCl", "note": "The step is Ge–Ge + HCl → Ge–Cl + H–Ge. In HSE06 and r²SCAN an atom over 5 Å away moves by over 0.4 Å between the ends, so the energies may include a change in the stack itself. In r²SCAN the program warned that an end may lie above its minimum, which would make the barrier from it too low. In r²SCAN the path dips at least 0.09 eV under its end on that side of the top, so the barrier from that dip is higher.", "HSE06": 0.62, "HISS": 0.76, "r²SCAN": 0.54, "r²SCAN+rVV10": 0.53, "RPBE": 0.51}, {"member": "HF", "note": "The step is Ge–Ge + HF → Ge–F + H–Ge. In r²SCAN the path passes a well of at least 0.21 eV, so it is more than one step, and only one of its tops was climbed.", "HSE06": 1.27, "HISS": 1.39, "r²SCAN": 1.21, "r²SCAN+rVV10": 1.21, "RPBE": 1.08}, {"member": "H₂", "note": "The step is Ge–Ge + H₂ → Ge–H + H–Ge. In r²SCAN another route's start, with the reactants placed otherwise, lies 0.61 eV under this one's, so the barrier from there is that much higher.", "HSE06": 1.63, "HISS": 1.84, "r²SCAN": 1.5, "r²SCAN+rVV10": 1.48, "RPBE": 1.41}, {"member": "H₂O", "note": "The step is Ge–Ge + H₂O → Ge–OH + H–Ge. In r²SCAN the program warned that an end may lie above its minimum, which would make the barrier from it too low.", "HSE06": 1.13, "HISS": 1.38, "r²SCAN": 1.0, "r²SCAN+rVV10": 0.97, "RPBE": 0.71}], "agreement": {"margin": 0.05, "all methods": {"on_each_member's_sign": {"agree": 5, "disagree": 0}, "on_each_pair's_order": {"agree": 9, "disagree": 0, "too_close_to_tell": 1}}, "HISS against HSE06": {"on_each_member's_sign": {"agree": 5, "disagree": 0}, "on_each_pair's_order": {"agree": 9, "disagree": 0, "too_close_to_tell": 1}, "mean_difference": 0.174, "mean_absolute_difference_as_percent_of_the_mean_size": 14.2, "mean_absolute_difference_in_changes_between_members_as_percent_of_their_mean_size": 14.0}, "r²SCAN against HSE06": {"on_each_member's_sign": {"agree": 5, "disagree": 0}, "on_each_pair's_order": {"agree": 10, "disagree": 0}, "mean_difference": -0.102, "mean_absolute_difference_as_percent_of_the_mean_size": 8.3, "mean_absolute_difference_in_changes_between_members_as_percent_of_their_mean_size": 8.1}, "r²SCAN+rVV10 against HSE06": {"on_each_member's_sign": {"agree": 4, "disagree": 0}, "on_each_pair's_order": {"agree": 6, "disagree": 0}, "mean_difference": -0.115, "mean_absolute_difference_as_percent_of_the_mean_size": 9.9, "mean_absolute_difference_in_changes_between_members_as_percent_of_their_mean_size": 11.4}, "RPBE against HSE06": {"on_each_member's_sign": {"agree": 4, "disagree": 0}, "on_each_pair's_order": {"agree": 6, "disagree": 0}, "mean_difference": -0.235, "mean_absolute_difference_as_percent_of_the_mean_size": 20.2, "mean_absolute_difference_in_changes_between_members_as_percent_of_their_mean_size": 30.3}}}, {"quantity": "the reaction energy, in eV", "methods_and_checks": ["Plane-wave PAW DFT, with waves that fade out about a cutoff of 510 eV and end at 561, the one k-point (¼, ¼, ¼) and 0.01 eV of Gaussian smearing. A learned potential proposed each route, and r²SCAN and HSE06 each relaxed its ends and its elastic band, unless a member's note says otherwise. The other hybrids are single points on HSE06's path, and the other functionals on r²SCAN's. Each member has its own lowest route, so the partner atoms can differ, as well as what the series changes. A route has a start and an end. Each is this route's own local minimum, with the reactants or the products side by side, and their lowest form can lie well under it. Against 10 measured activation energies of H₂'s reaction with dangling bonds and of the H's loss, with zero-point terms, HSE06 was 0.35 eV off on average (16% of their size). That missed our marks, but beat predicting no change between like cases. The others' mean misses were: HISS 0.36 eV (17%), r²SCAN 0.39 eV (18%). At the Si and Ge of a channel, its barriers counted from H₂ in the gas were on average 0.33 eV too low (21%), and its energies to free an H atom 0.48 eV too high (18%). Some of the measured barriers count from H₂ dissolved in the oxide, which could move that first error by 0.1 eV (6%) either way. Those are all in Si, SiGe, SiC or SiO₂, and no other material's, passivant's or step's energy was checked."], "members": [{"member": "H that leaves", "note": "The step is Ge–H–Ge → Ge–Ge + H on a nearby anion, in a cell of charge +1. In HSE06 the path passes a well of at least 0.77 eV, so it is more than one step, and only one of its tops was climbed. In r²SCAN the path passes a well of at least 0.81 eV, so it is more than one step, and only one of its tops was climbed. In r²SCAN another route's end, with the products placed otherwise, lies 0.43 eV under this one's, so the barrier from there is that much higher. An H lies between its bonds at only one of HSE06's and r²SCAN's tops. So r²SCAN's zero-point terms may not suit the hybrids' barriers, and neither the hybrids' rates nor an isotope ratio is given.", "HSE06": -0.4, "HISS": -0.33, "r²SCAN": -0.3}, {"member": "HCl", "note": "The step is Ge–Ge + HCl → Ge–Cl + H–Ge. In HSE06 and r²SCAN an atom over 5 Å away moves by over 0.4 Å between the ends, so the energies may include a change in the stack itself. In r²SCAN the program warned that an end may lie above its minimum, which would make the barrier from it too low. In r²SCAN the path dips at least 0.09 eV under its end on that side of the top, so the barrier from that dip is higher.", "HSE06": 1.34, "HISS": 1.45, "r²SCAN": 1.3, "r²SCAN+rVV10": 1.29, "RPBE": 1.2}, {"member": "HF", "note": "The step is Ge–Ge + HF → Ge–F + H–Ge. In r²SCAN the path passes a well of at least 0.21 eV, so it is more than one step, and only one of its tops was climbed.", "HSE06": 1.4, "HISS": 1.39, "r²SCAN": 1.27, "r²SCAN+rVV10": 1.26, "RPBE": 1.45}, {"member": "H₂", "note": "The step is Ge–Ge + H₂ → Ge–H + H–Ge. In r²SCAN another route's start, with the reactants placed otherwise, lies 0.61 eV under this one's, so the barrier from there is that much higher.", "HSE06": 0.6, "HISS": 0.59, "r²SCAN": 0.62, "r²SCAN+rVV10": 0.63, "RPBE": 0.65}, {"member": "H₂O", "note": "The step is Ge–Ge + H₂O → Ge–OH + H–Ge. In r²SCAN the program warned that an end may lie above its minimum, which would make the barrier from it too low.", "HSE06": 1.61, "HISS": 1.62, "r²SCAN": 1.53, "r²SCAN+rVV10": 1.52, "RPBE": 1.68}], "agreement": {"margin": 0.05, "all methods": {"on_each_member's_sign": {"agree": 5, "disagree": 0}, "on_each_pair's_order": {"agree": 9, "disagree": 1}}, "HISS against HSE06": {"on_each_member's_sign": {"agree": 5, "disagree": 0}, "on_each_pair's_order": {"agree": 9, "disagree": 1}, "mean_difference": 0.034, "mean_absolute_difference_as_percent_of_the_mean_size": 3.9, "mean_absolute_difference_in_changes_between_members_as_percent_of_their_mean_size": 6.6}, "r²SCAN against HSE06": {"on_each_member's_sign": {"agree": 5, "disagree": 0}, "on_each_pair's_order": {"agree": 9, "disagree": 0, "too_close_to_tell": 1}, "mean_difference": -0.026, "mean_absolute_difference_as_percent_of_the_mean_size": 6.9, "mean_absolute_difference_in_changes_between_members_as_percent_of_their_mean_size": 11.6}, "r²SCAN+rVV10 against HSE06": {"on_each_member's_sign": {"agree": 4, "disagree": 0}, "on_each_pair's_order": {"agree": 5, "disagree": 0, "too_close_to_tell": 1}, "mean_difference": -0.0625, "mean_absolute_difference_as_percent_of_the_mean_size": 6.3, "mean_absolute_difference_in_changes_between_members_as_percent_of_their_mean_size": 17.8}, "RPBE against HSE06": {"on_each_member's_sign": {"agree": 4, "disagree": 0}, "on_each_pair's_order": {"agree": 6, "disagree": 0}, "mean_difference": 0.0075, "mean_absolute_difference_as_percent_of_the_mean_size": 6.3, "mean_absolute_difference_in_changes_between_members_as_percent_of_their_mean_size": 20.4}}}, {"quantity": "the top's height over the separated reactants, with the site neutral, any molecule in the gas and any carrier at the band edge of Ge, in eV", "methods_and_checks": ["Plane-wave PAW DFT, with waves that fade out about a cutoff of 510 eV and end at 561, the one k-point (¼, ¼, ¼) and 0.01 eV of Gaussian smearing. A learned potential proposed each route, and r²SCAN and HSE06 each relaxed its ends and its elastic band, unless a member's note says otherwise. The other hybrids are single points on HSE06's path, and the other functionals on r²SCAN's. Each member has its own lowest route, so the partner atoms can differ, as well as what the series changes. A route has a start and an end. Each is this route's own local minimum, with the reactants or the products side by side, and their lowest form can lie well under it. Against 10 measured activation energies of H₂'s reaction with dangling bonds and of the H's loss, with zero-point terms, HSE06 was 0.35 eV off on average (16% of their size). That missed our marks, but beat predicting no change between like cases. The others' mean misses were: HISS 0.36 eV (17%), r²SCAN 0.39 eV (18%). At the Si and Ge of a channel, its barriers counted from H₂ in the gas were on average 0.33 eV too low (21%), and its energies to free an H atom 0.48 eV too high (18%). Some of the measured barriers count from H₂ dissolved in the oxide, which could move that first error by 0.1 eV (6%) either way. Those are all in Si, SiGe, SiC or SiO₂, and no other material's, passivant's or step's energy was checked."], "members": [{"member": "HCl", "note": "The step is Ge–Ge + HCl → Ge–Cl + H–Ge. In HSE06 and r²SCAN an atom over 5 Å away moves by over 0.4 Å between the ends, so the energies may include a change in the stack itself. In r²SCAN the program warned that an end may lie above its minimum, which would make the barrier from it too low. In r²SCAN the path dips at least 0.09 eV under its end on that side of the top, so the barrier from that dip is higher.", "HSE06": 2.75, "HISS": 2.92, "r²SCAN": 2.35, "r²SCAN+rVV10": 2.03, "RPBE": 3.01}, {"member": "HF", "note": "The step is Ge–Ge + HF → Ge–F + H–Ge. In r²SCAN the path passes a well of at least 0.21 eV, so it is more than one step, and only one of its tops was climbed.", "HSE06": 2.6, "HISS": 2.66, "r²SCAN": 2.21, "r²SCAN+rVV10": 2.04, "RPBE": 2.75}, {"member": "H₂", "note": "The step is Ge–Ge + H₂ → Ge–H + H–Ge. In r²SCAN another route's start, with the reactants placed otherwise, lies 0.61 eV under this one's, so the barrier from there is that much higher.", "HSE06": 2.99, "HISS": 3.16, "r²SCAN": 2.84, "r²SCAN+rVV10": 2.73, "RPBE": 3.11}, {"member": "H₂O", "note": "The step is Ge–Ge + H₂O → Ge–OH + H–Ge. In r²SCAN the program warned that an end may lie above its minimum, which would make the barrier from it too low.", "HSE06": 2.81, "HISS": 3.02, "r²SCAN": 2.36, "r²SCAN+rVV10": 2.11, "RPBE": 2.84}], "agreement": {"margin": 0.05, "all methods": {"on_each_member's_sign": {"agree": 4, "disagree": 0}, "on_each_pair's_order": {"agree": 4, "disagree": 1, "too_close_to_tell": 1}}, "HISS against HSE06": {"on_each_member's_sign": {"agree": 4, "disagree": 0}, "on_each_pair's_order": {"agree": 6, "disagree": 0}, "mean_difference": 0.152, "mean_absolute_difference_as_percent_of_the_mean_size": 5.5, "mean_absolute_difference_in_changes_between_members_as_percent_of_their_mean_size": 36.6}, "r²SCAN against HSE06": {"on_each_member's_sign": {"agree": 4, "disagree": 0}, "on_each_pair's_order": {"agree": 5, "disagree": 0, "too_close_to_tell": 1}, "mean_difference": -0.348, "mean_absolute_difference_as_percent_of_the_mean_size": 12.5, "mean_absolute_difference_in_changes_between_members_as_percent_of_their_mean_size": 74.0}, "r²SCAN+rVV10 against HSE06": {"on_each_member's_sign": {"agree": 4, "disagree": 0}, "on_each_pair's_order": {"agree": 5, "disagree": 0, "too_close_to_tell": 1}, "mean_difference": -0.56, "mean_absolute_difference_as_percent_of_the_mean_size": 20.1, "mean_absolute_difference_in_changes_between_members_as_percent_of_their_mean_size": 123.6}, "RPBE against HSE06": {"on_each_member's_sign": {"agree": 4, "disagree": 0}, "on_each_pair's_order": {"agree": 5, "disagree": 1}, "mean_difference": 0.14, "mean_absolute_difference_as_percent_of_the_mean_size": 5.0, "mean_absolute_difference_in_changes_between_members_as_percent_of_their_mean_size": 58.5}}}]}